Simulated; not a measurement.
{"series": "Core levels after adsorption of the hydrides of Ge, As, Se and Br on bare W(110)", "what_changes": "the element", "about": "These values are gathered from the members' own records, and the series may have further members that aren't given here. A pair of members is compared in the methods that have both. The methods disagree on it if two put it in opposite orders, each by more than any stated margin, and it's otherwise too close to tell if one is within that margin. Signs are counted likewise. A percentage is null where the mean size is within the margin. Agreement between methods doesn't show that they're right.", "quantities": [{"quantity": "shift of the named atom's line from the free molecule's, in eV", "methods_and_checks": ["Plane-wave PAW DFT in VASP 6.6.1, as the difference of total energies with and without a core hole, corrected on a surface for the hole's periodic images. Each functional takes the same structure, which r²SCAN+rVV10 in our DFT code relaxed, mostly from a learned potential's proposal. Each element's binding energies are tied to one measured line, so the functionals' agreement on their size shows little, and it's their changes between members that test them. The runs have a frozen core, and on our test molecules r²SCAN's 2p shifts of Al, Si, P and S were on average 6 to 7% larger than all-electron PySCF's, by up to 0.6 eV, and some metals' were off by as large a share or more. A small shift whose initial- and final-state parts nearly cancel can be off by a larger one. A member with unlike atoms of an element gives the sort that its note names. Unless the quantity names an element, that atom can be of another element from one member to the next, as the one that binds comes first. Outside metals each face has its own zero, its vacuum level, so a change of binding energy between faces includes that of their potentials, and spectra wouldn't show it as it stands. Members can differ in their site and coverage, and their own records have the known errors."], "members": [{"member": "AsH3", "note": "3d5/2 of As in AsH3, bonded to 3 H, and to W of the surface; counted from free AsH3's As bonded to 3 H; its sort is unchecked against measurements", "r²SCAN": -1.6, "RPBE": -1.81, "PBEsol": -1.62}, {"member": "HBr", "note": "3d5/2 of Br in HBr, bonded to H, and to 2 W of the surface; counted from free HBr's Br bonded to H; its sort is unchecked against measurements", "r²SCAN": -1.42, "RPBE": -1.67, "PBEsol": -1.46}], "agreement": {"margin": 0.1, "all methods": {"on_each_member's_sign": {"agree": 2, "disagree": 0}, "on_each_pair's_order": {"agree": 1, "disagree": 0}}, "RPBE against r²SCAN": {"on_each_member's_sign": {"agree": 2, "disagree": 0}, "on_each_pair's_order": {"agree": 1, "disagree": 0}, "mean_difference": -0.23, "mean_absolute_difference_as_percent_of_the_mean_size": 15.2, "mean_absolute_difference_in_changes_between_members_as_percent_of_their_mean_size": 22.2}, "PBEsol against r²SCAN": {"on_each_member's_sign": {"agree": 2, "disagree": 0}, "on_each_pair's_order": {"agree": 1, "disagree": 0}, "mean_difference": -0.03, "mean_absolute_difference_as_percent_of_the_mean_size": 2.0, "mean_absolute_difference_in_changes_between_members_as_percent_of_their_mean_size": 11.1}}}, {"quantity": "shift from the substrate's own line, of a surface atom that the species has changed, in eV", "methods_and_checks": ["Plane-wave PAW DFT in VASP 6.6.1, as the difference of total energies with and without a core hole, corrected on a surface for the hole's periodic images. Each functional takes the same structure, which r²SCAN+rVV10 in our DFT code relaxed, mostly from a learned potential's proposal. Each element's binding energies are tied to one measured line, so the functionals' agreement on their size shows little, and it's their changes between members that test them. The runs have a frozen core, and on our test molecules r²SCAN's 2p shifts of Al, Si, P and S were on average 6 to 7% larger than all-electron PySCF's, by up to 0.6 eV, and some metals' were off by as large a share or more. A small shift whose initial- and final-state parts nearly cancel can be off by a larger one. A member with unlike atoms of an element gives the sort that its note names. Unless the quantity names an element, that atom can be of another element from one member to the next, as the one that binds comes first. Outside metals each face has its own zero, its vacuum level, so a change of binding energy between faces includes that of their potentials, and spectra wouldn't show it as it stands. Members can differ in their site and coverage, and their own records have the known errors."], "members": [{"member": "AsH3", "note": "4f7/2 of surface W bonded to 10 W, and to As of the species; its sort is unchecked against measurements", "r²SCAN": -0.34, "RPBE": -0.32, "PBEsol": -0.31}, {"member": "HBr", "note": "4f7/2 of surface W bonded to 10 W, and to Br of the species; its sort is unchecked against measurements", "r²SCAN": -0.17, "RPBE": -0.16, "PBEsol": -0.15}], "agreement": {"margin": 0.1, "all methods": {"on_each_member's_sign": {"agree": 2, "disagree": 0}, "on_each_pair's_order": {"agree": 1, "disagree": 0}}, "RPBE against r²SCAN": {"on_each_member's_sign": {"agree": 2, "disagree": 0}, "on_each_pair's_order": {"agree": 1, "disagree": 0}, "mean_difference": 0.015, "mean_absolute_difference_as_percent_of_the_mean_size": 5.9, "mean_absolute_difference_in_changes_between_members_as_percent_of_their_mean_size": 5.9}, "PBEsol against r²SCAN": {"on_each_member's_sign": {"agree": 2, "disagree": 0}, "on_each_pair's_order": {"agree": 1, "disagree": 0}, "mean_difference": 0.025, "mean_absolute_difference_as_percent_of_the_mean_size": 9.8, "mean_absolute_difference_in_changes_between_members_as_percent_of_their_mean_size": 5.9}}}]}